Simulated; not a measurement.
{"formula": "Cu2ZnSiTe2S2", "space_group": "C2", "property": "point defect", "of": {"defect": "P on Si's site"}, "method": {"name": "HSE06 supercell at one k-point, with the atoms held where r²SCAN left them after a search in PBEsol, and corrected for its size", "program": "VASP 6.6.1, with our DFT code for the band gap and the permittivities, and pydefect 0.10.1 for the correction"}, "notes": ["Charges from +1 to −3 were calculated, in a supercell of 48 atoms whose images lie 10.5 Å apart. There, at one mean-value k-point, away from Γ, VASP relaxed 19 defect structures with PBEsol, and then, with r²SCAN, the best at each charge that the defect held. A relaxation stops, often at its first step in the second functional, once it is predicted to gain under 4 meV more in the first or 8 meV in the second, and that gain is counted. One that runs out of steps may have up to 50 meV left. The size correction (after Kumagai and Oba) uses a static permittivity of 10.8 to 11.4 by axis.", "Only the nearest neighbours are listed, so longer bonds may be left out.", "The remaining notes are on the crystal's structure and ground state.", "r²SCAN puts Cu's and Ag's filled d levels too high, so such a compound's gap is typically 0.6 to 1.1 eV too narrow, and can close."], "caution": "Some of these results are doubtful; see the notes after them.", "values": {"host_band_gap_eV": 1.78, "stable_charges": [1, 0, -1], "transition_levels": [{"charges": "+1/0", "above_valence_band_eV": 0.99, "below_conduction_band_eV": 0.79}, {"charges": "0/-1", "above_valence_band_eV": 1.11, "below_conduction_band_eV": 0.67}]}, "structure": {"cell": {"a": 12.405, "b": 5.602, "c": 5.575, "beta": 115.35}, "sites": [["Cu", "4c", 0.2496, 0, 0.3062], ["Zn", "2a", 0, 0.4745, 0], ["Si", "2b", 0, 0.0402, 0.5], ["Te", "4c", 0.1335, 0.7689, 0.871], ["S", "4c", 0.1192, 0.245, 0.383]], "relaxed_in": "r²SCAN", "starting_structure": "a calculated one from the Open Quantum Materials Database"}, "ground_state": {"method": "r²SCAN", "program": "our DFT code", "energy_above_hull_meV_per_atom": 54, "magnetic_order": "none"}, "notes_on_the_results": {"notes": ["VASP then ran HSE06 on four of the defect's structures and on the perfect cell, with the atoms held. Those are the states that were stable in r²SCAN or might become so, and the hybrid hasn't tested any other charge. The valence-band top is the perfect cell's highest level, moved by r²SCAN's step from its k-point to the true top, and the gap of 1.8 eV is HSE06's by our DFT code. These values leave out spin–orbit coupling, which narrows the ground state's gap by 0.07 eV.", "As the Fermi level rises through the gap, the defect's charge goes from +1 to 0, then −1. (+1/0) lies 0.99 eV above the valence-band top and 0.79 eV below the conduction-band bottom. (0/−1) lies 1.11 eV above the valence-band top and 0.67 eV below the conduction-band bottom.", "Counting from the valence-band top, the study from r²SCAN's energies, in the same gap, has (+1/0) at 0.89 eV; (0/−1) at 1.13 eV.", "At a charge of +1, it has 2 S at 2.15 Å and 2 Te at 2.55 Å, where Si had 2 S at 2.18 Å and 2 Te at 2.53 Å. At a charge of 0, with one unpaired electron and 71% of the atoms' spin on two S, one P and two Te, it has 2 S at 2.31 Å and 2 Te at 2.60 Å, where Si had 2 S at 2.18 Å and 2 Te at 2.53 Å. At a charge of −1, it has 2 S at 2.44 Å and 2 Te at 2.67 Å, where Si had 2 S at 2.18 Å and 2 Te at 2.53 Å, and lies 0.3 Å off the site.", "The charge 0 is stable by only 0.06 eV, which is within this method's error, so it may not be stable at all."], "on_the_method": {"known_error": "Twenty donors' levels were 0.13 eV from measured ones on average, but the eight deeper than 0.1 eV were 0.3 off and the worst 1.2."}}, "run_times": {"this_property": ["Our DFT code, r²SCAN single point (8 atoms, 48 k-points): 9 s on 4 vCPUs (Intel Xeon 6975P-C).", "Our DFT code, HSE06 single point with band energies (8 atoms, 100 k-points, bands at 3 k-points): 2.0 min on 16 vCPUs (AMD EPYC).", "Our DFT code, r²SCAN single point with band energies (8 atoms, 135 k-points, bands at 4 k-points): 13 s on 4 vCPUs (AMD EPYC).", "Our DFT code, r²SCAN DFPT Γ-point phonons, permittivity and Born charges with their ground state (8 atoms, 128 k-points, further k-points of its own for the field's response): 2.9 min on 4 vCPUs (AMD EPYC 9R45).", "pydefect, finite-size charge corrections, 23 runs: 2 to 4 s each on 4 vCPUs, summing to 59 s.", "Its runs, timed or not, include those on the perfect crystal, and the semilocal search for the defect's structures."]}}